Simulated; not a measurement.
{"formula": "Mg2ZnTe3", "space_group": "Cc", "property": "Seebeck coefficient against doping and temperature", "of": {"carriers": "holes"}, "method": {"name": "Boltzmann equation at a constant relaxation time, on HSE06's bands with spin–orbit coupling, as our own script fitted them to its levels and r²SCAN's", "program": "The DFT code and BoltzTraP2 26.3.1"}, "notes": ["BoltzTraP2 interpolated the bands from 189 k-points that symmetry leaves distinct, and misses further points near the edges by about 1 meV.", "Each mass is that of one parabolic band with as many holes and the same conductivity or Seebeck coefficient.", "The values without an axis are for grains of all orientations side by side. In so low a symmetry the axes are the conductivity's principal ones, which are found anew at each doping and temperature.", "While one sign of carrier conducts, the coefficient depends on how the relaxation time changes with energy, and not on its length. The second set of values has scattering in proportion to the density of states, which in doped crystals missed measurements by more, nearly always falling short, and sometimes had the wrong sign.", "The highest power factor is sought among the dopings of 10¹⁷ to 10²¹ per cm³ that give the coefficient the carriers' own sign, and leave the Fermi level within 0.5 eV of the gap.", "Doping only moves the Fermi level in the static crystal's bands, which is crude at 10²¹ per cm³. Phonon drag and polarons are left out, and whether the crystal can be so doped or so heated isn't calculated.", "The remaining notes are on the crystal's structure and ground state.", "The gap in r²SCAN+rVV10 is typically 20 to 30% too narrow, by our tests.", "With spin–orbit coupling a gap in r²SCAN+rVV10 is usually too narrow, so it needn't be nearer the real one than the gap without."], "caution": "Some of these results are doubtful; see the notes after them.", "structure": {"cell": {"a": 7.737, "b": 13.444, "c": 7.714, "beta": 109.17}, "sites": [["Mg", "4a", 0, 0.0841, 0], ["Mg", "4a", 0.0006, 0.253, 0.5006], ["Zn", "4a", 0.0012, 0.4199, 0.0014], ["Te", "4a", 0.3633, 0.4159, 0.1189], ["Te", "4a", 0.3799, 0.2421, 0.6199], ["Te", "4a", 0.3824, 0.077, 0.1364]], "relaxed_in": "r²SCAN+rVV10", "starting_structure": "a calculated one from the Alexandria database"}, "values": {"net_doping_per_cm3": [1e+18, 1e+19, 1e+20, 1e+21], "seebeck_coefficient_microvolt_per_K": {"300 K": [512, 316, 141, 38], "600 K": [608, 410, 220, 72], "900 K": [662, 464, 269, 101]}, "seebeck_coefficient_with_scattering_by_density_of_states_microvolt_per_K": {"300 K": [439, 250, 98, 15], "600 K": [546, 349, 166, 30], "900 K": [600, 402, 211, 49]}, "seebeck_coefficient_by_axis_microvolt_per_K": {"best conducting": {"300 K": [502, 308, 138, 38], "600 K": [604, 406, 218, 74], "900 K": [660, 462, 268, 106]}, "second": {"300 K": [514, 318, 141, 40], "600 K": [607, 410, 219, 74], "900 K": [659, 461, 267, 100]}, "third": {"300 K": [521, 325, 144, 37], "600 K": [612, 415, 223, 68], "900 K": [666, 468, 273, 96]}}, "conductivity_over_relaxation_time_1e18_per_ohm_m_s": {"300 K": [0.038, 0.38, 3.7, 32], "600 K": [0.036, 0.36, 3.5, 30], "900 K": [0.034, 0.34, 3.3, 28]}, "conductivity_over_relaxation_time_by_axis_1e18_per_ohm_m_s": {"best conducting": {"300 K": [0.043, 0.42, 3.9, 33], "600 K": [0.039, 0.38, 3.7, 32], "900 K": [0.036, 0.35, 3.5, 30]}, "second": {"300 K": [0.037, 0.37, 3.6, 31], "600 K": [0.035, 0.35, 3.5, 30], "900 K": [0.033, 0.33, 3.2, 28]}, "third": {"300 K": [0.034, 0.34, 3.5, 31], "600 K": [0.034, 0.34, 3.4, 29], "900 K": [0.032, 0.32, 3.2, 27]}}, "fermi_level_below_the_valence_band_top_eV": {"300 K": [-0.08, -0.02, 0.06, 0.28], "600 K": [-0.23, -0.11, 0.03, 0.27], "900 K": [-0.4, -0.22, -0.03, 0.25]}, "conductivity_mass_in_electron_masses": {"300 K": [0.75, 0.75, 0.76, 0.89], "600 K": [0.78, 0.78, 0.8, 0.93], "900 K": [0.84, 0.84, 0.85, 1.0]}, "seebeck_mass_in_electron_masses": {"300 K": [1.2, 1.2, 1.2, 1.3], "600 K": [1.2, 1.2, 1.2, 1.2], "900 K": [1.2, 1.2, 1.2, 1.2]}, "highest_power_factor_over_relaxation_time_1e10_W_per_m_K2_s": {"300 K": 7.4, "600 K": 20, "900 K": 33}, "doping_at_that_power_factor_per_cm3": {"300 K": 1e+20, "600 K": 3e+20, "900 K": 4e+20}, "seebeck_coefficient_at_that_power_factor_microvolt_per_K": {"300 K": 126, "600 K": 137, "900 K": 154}, "gap_of_these_bands_eV": 2.65}, "ground_state": {"method": "r²SCAN+rVV10", "program": "dft", "energy_above_hull_meV_per_atom": 14, "magnetic_order": "none"}, "notes_on_the_results": {"notes": ["The bands are r²SCAN's, corrected by a fit to HSE06's own levels at 36 k-points. Near the edges the fit misses a point that is left out of it by about 6 meV, on average.", "The bands have a gap of 2.65 eV, against a gap of 2.40 eV in r²SCAN with spin–orbit coupling.", "Within 0.3 eV of their top, the valence bands have maxima at Γ (one valley, shared by 2 bands)."], "on_the_method": {"known_error": "In our only tests with gaps over 1 eV in r²SCAN, on three oxides and TiCoSb, whose gaps reach 2.2 eV, it fell short of all 14 measured coefficients, typically by a third."}}, "run_times": {"this_property": ["r²SCAN single point, 2 runs (12 atoms): 28 s (3×3×3 k-mesh) and 40 s (5×5×5 k-mesh) on 4 vCPUs.", "r²SCAN single point with band energies, 2 runs (12 atoms, 3×3×3 k-mesh): 19 s (bands at 5 k-points) and 2.6 min (bands at 80 k-points) on 4 vCPUs.", "r²SCAN+SOC single point with band energies, 6 runs (12 atoms, 3×3×3 k-mesh): from 21 s (bands at 6 k-points) to 94 s (bands at 82 k-points) on 16 vCPUs (AMD EPYC), summing to 5.2 min.", "Gaussian-process model of a hybrid's correction to the bands, 3 runs: 1 to 2 s each on 4 vCPUs (AMD EPYC), summing to 5 s.", "HSE06+SOC single point with band energies, 3 runs (12 atoms, 12 k-points, light settings): from 2.6 min (bands at 9 k-points) to 3.6 min (bands at 12 k-points) on 32 vCPUs (AMD EPYC), summing to 9.3 min.", "BoltzTraP2, band interpolation and Boltzmann transport (12 atoms, 20 bands, 189 irreducible k-points): 4 s on 4 vCPUs (AMD EPYC).", "BoltzTraP2, band interpolation and search for valleys (12 atoms, 20 bands, 189 irreducible k-points): 2 s on 4 vCPUs (AMD EPYC).", "Together these used 6.6 vCPU-hours."]}}